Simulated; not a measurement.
{"series": "The ions of Mo(CO)ₙ(PF3), in the gas", "what_changes": "the number of CO ligands, n", "about": "These values are gathered from the members' own records, and the series may have further members that aren't given here. A pair of members is compared in the methods that have both. The methods disagree on it if two put it in opposite orders, each by more than any stated margin, and it's otherwise too close to tell if one is within that margin. Signs are counted likewise. A percentage is null where the mean size is within the margin. Agreement between methods doesn't show that they're right.", "quantities": [{"quantity": "the vertical ionisation energy, in eV", "methods_and_checks": ["Single points in PySCF, in a triple-zeta basis with diffuse functions (quadruple zeta for CCSD(T)), on ωB97X-D3(BJ) structures, with a shared spin–orbit shift and, unless the value is vertical, zero-point energy. A member may never have been made. The check that follows covers only the members that are marked as within it. On 24 measured vertical ionisation energies of transition metals' compounds (d⁰ and d¹⁰ halides and oxides, metallocenes and two carbonyls), ωB97M-V is off by a mean of 0.22 eV (2.3%), which passes the limit of 5% that was set beforehand, as do its trends."], "members": [{"member": "Mo(PF3)", "note": "The septet of Mo(PF3) lies too close to its quintet to be sure of its spin.", "ωB97M-V": 6.7, "PBE0-D3(BJ)": 6.84, "r²SCAN-D4": 6.88, "B2GP-PLYP-D3(BJ)": 6.84, "CCSD(T)": 6.83}, {"member": "Mo(CO)(PF3)", "note": "The singlet of Mo(CO)(PF3) lies too close to its triplet to be sure of its spin.", "ωB97M-V": 7.44, "PBE0-D3(BJ)": 7.58, "r²SCAN-D4": 7.65, "B2GP-PLYP-D3(BJ)": 7.77, "CCSD(T)": 7.66}, {"member": "Mo(CO)2(PF3)", "ωB97M-V": 8.22, "PBE0-D3(BJ)": 8.41, "r²SCAN-D4": 8.42, "B2GP-PLYP-D3(BJ)": 8.6}, {"member": "Mo(CO)3(PF3)", "ωB97M-V": 8.3, "PBE0-D3(BJ)": 8.52, "r²SCAN-D4": 8.59, "B2GP-PLYP-D3(BJ)": 8.68}, {"member": "Mo(CO)4(PF3)", "ωB97M-V": 8.35, "PBE0-D3(BJ)": 8.64, "r²SCAN-D4": 8.73, "B2GP-PLYP-D3(BJ)": 8.74}, {"member": "Mo(CO)5(PF3)", "note": "ωB97M-V lies 0.32 eV outside the other functionals' range for this value, so the main value is unsure. In smaller compounds of transition metals where it did so, CCSD(T) usually lay towards the others.", "ωB97M-V": 8.47, "PBE0-D3(BJ)": 8.79, "r²SCAN-D4": 8.88, "B2GP-PLYP-D3(BJ)": 8.86}], "agreement": {"margin": 0.05, "all methods": {"on_each_member's_sign": {"agree": 6, "disagree": 0}, "on_each_pair's_order": {"agree": 14, "disagree": 0, "too_close_to_tell": 1}}, "PBE0-D3(BJ) against ωB97M-V": {"on_each_member's_sign": {"agree": 6, "disagree": 0}, "on_each_pair's_order": {"agree": 14, "disagree": 0, "too_close_to_tell": 1}, "mean_difference": 0.217, "mean_absolute_difference_as_percent_of_the_mean_size": 2.7, "mean_absolute_difference_in_changes_between_members_as_percent_of_their_mean_size": 11.8}, "r²SCAN-D4 against ωB97M-V": {"on_each_member's_sign": {"agree": 6, "disagree": 0}, "on_each_pair's_order": {"agree": 14, "disagree": 0, "too_close_to_tell": 1}, "mean_difference": 0.278, "mean_absolute_difference_as_percent_of_the_mean_size": 3.5, "mean_absolute_difference_in_changes_between_members_as_percent_of_their_mean_size": 15.2}, "B2GP-PLYP-D3(BJ) against ωB97M-V": {"on_each_member's_sign": {"agree": 6, "disagree": 0}, "on_each_pair's_order": {"agree": 14, "disagree": 0, "too_close_to_tell": 1}, "mean_difference": 0.335, "mean_absolute_difference_as_percent_of_the_mean_size": 4.2, "mean_absolute_difference_in_changes_between_members_as_percent_of_their_mean_size": 12.3}, "CCSD(T) against ωB97M-V": {"on_each_member's_sign": {"agree": 2, "disagree": 0}, "on_each_pair's_order": {"agree": 1, "disagree": 0}, "mean_difference": 0.175, "mean_absolute_difference_as_percent_of_the_mean_size": 2.5, "mean_absolute_difference_in_changes_between_members_as_percent_of_their_mean_size": 12.2}}}, {"quantity": "the adiabatic ionisation energy, in eV", "methods_and_checks": ["Single points in PySCF, in a triple-zeta basis with diffuse functions (quadruple zeta for CCSD(T)), on ωB97X-D3(BJ) structures, with a shared spin–orbit shift and, unless the value is vertical, zero-point energy. A member may never have been made. Each ion has the lowest form that any start reached. Other isomers weren't searched for, and may lie lower. The check that follows covers only the members that are marked as within it. On 23 measured adiabatic ionisation energies of transition metals' compounds (small oxides, carbonyls, Cp compounds and three monofluorides), ωB97M-V is off by a mean of 0.22 eV (2.9%), which passes the limit of 5% that was set beforehand, as do its trends."], "members": [{"member": "Mo(PF3)", "note": "The septet of Mo(PF3) lies too close to its quintet to be sure of its spin.", "ωB97M-V": 6.04, "PBE0-D3(BJ)": 6.21, "r²SCAN-D4": 6.33, "B2GP-PLYP-D3(BJ)": 6.16, "CCSD(T)": 6.14}, {"member": "Mo(CO)(PF3)", "note": "CCSD(T) is unsure, since its triples move it by 0.70 eV for this value. The singlet of Mo(CO)(PF3) lies too close to its triplet to be sure of its spin. Its own record has more doubts.", "ωB97M-V": 6.67, "PBE0-D3(BJ)": 6.94, "r²SCAN-D4": 7.15, "B2GP-PLYP-D3(BJ)": 7.07, "CCSD(T)": 6.81}, {"member": "Mo(CO)2(PF3)", "ωB97M-V": 7.79, "PBE0-D3(BJ)": 8.06, "r²SCAN-D4": 8.13, "B2GP-PLYP-D3(BJ)": 8.27}, {"member": "Mo(CO)3(PF3)", "note": "ωB97M-V lies 0.33 eV outside the other functionals' range for this value, so the main value is unsure. In smaller compounds of transition metals where it did so, CCSD(T) usually lay towards the others.", "ωB97M-V": 7.81, "PBE0-D3(BJ)": 8.15, "r²SCAN-D4": 8.24, "B2GP-PLYP-D3(BJ)": 8.3}, {"member": "Mo(CO)4(PF3)", "note": "ωB97M-V lies 0.38 eV outside the other functionals' range for this value, so the main value is unsure. In smaller compounds of transition metals where it did so, CCSD(T) usually lay towards the others.", "ωB97M-V": 7.94, "PBE0-D3(BJ)": 8.32, "r²SCAN-D4": 8.46, "B2GP-PLYP-D3(BJ)": 8.46}, {"member": "Mo(CO)5(PF3)", "note": "ωB97M-V lies 0.39 eV outside the other functionals' range for this value, so the main value is unsure. In smaller compounds of transition metals where it did so, CCSD(T) usually lay towards the others.", "ωB97M-V": 8.05, "PBE0-D3(BJ)": 8.44, "r²SCAN-D4": 8.58, "B2GP-PLYP-D3(BJ)": 8.56}], "agreement": {"margin": 0.05, "all methods": {"on_each_member's_sign": {"agree": 6, "disagree": 0}, "on_each_pair's_order": {"agree": 14, "disagree": 0, "too_close_to_tell": 1}}, "PBE0-D3(BJ) against ωB97M-V": {"on_each_member's_sign": {"agree": 6, "disagree": 0}, "on_each_pair's_order": {"agree": 14, "disagree": 0, "too_close_to_tell": 1}, "mean_difference": 0.303, "mean_absolute_difference_as_percent_of_the_mean_size": 4.1, "mean_absolute_difference_in_changes_between_members_as_percent_of_their_mean_size": 10.8}, "r²SCAN-D4 against ωB97M-V": {"on_each_member's_sign": {"agree": 6, "disagree": 0}, "on_each_pair's_order": {"agree": 14, "disagree": 0, "too_close_to_tell": 1}, "mean_difference": 0.432, "mean_absolute_difference_as_percent_of_the_mean_size": 5.8, "mean_absolute_difference_in_changes_between_members_as_percent_of_their_mean_size": 12.9}, "B2GP-PLYP-D3(BJ) against ωB97M-V": {"on_each_member's_sign": {"agree": 6, "disagree": 0}, "on_each_pair's_order": {"agree": 14, "disagree": 0, "too_close_to_tell": 1}, "mean_difference": 0.42, "mean_absolute_difference_as_percent_of_the_mean_size": 5.7, "mean_absolute_difference_in_changes_between_members_as_percent_of_their_mean_size": 16.9}, "CCSD(T) against ωB97M-V": {"on_each_member's_sign": {"agree": 2, "disagree": 0}, "on_each_pair's_order": {"agree": 1, "disagree": 0}, "mean_difference": 0.12, "mean_absolute_difference_as_percent_of_the_mean_size": 1.9, "mean_absolute_difference_in_changes_between_members_as_percent_of_their_mean_size": 6.3}}}, {"quantity": "the adiabatic electron affinity, in eV", "methods_and_checks": ["Single points in PySCF, in a triple-zeta basis with diffuse functions (quadruple zeta for CCSD(T)), on ωB97X-D3(BJ) structures, with a shared spin–orbit shift and, unless the value is vertical, zero-point energy. A member may never have been made. Each ion has the lowest form that any start reached. Other isomers weren't searched for, and may lie lower. The check that follows covers only the members that are marked as within it. On 36 measured adiabatic electron affinities of transition metals' compounds (mostly oxides and carbonyls, with only two halides), ωB97M-V is off by a mean of 0.20 eV (9.8%), which passes the limit of 12% that was set beforehand, as do its trends."], "members": [{"member": "Mo(PF3)", "note": "The methods disagree on the spin of Mo(PF3)⁻: the sextet is lower in PBE0-D3(BJ) and r²SCAN-D4, by up to 0.21 eV. The relaxed Mo(PF3)⁻ is taken as the quartet in every method. The septet of Mo(PF3) lies too close to its quintet to be sure of its spin. Its own record has more doubts.", "ωB97M-V": 1.02, "PBE0-D3(BJ)": 0.86, "r²SCAN-D4": 0.87, "B2GP-PLYP-D3(BJ)": 0.89, "CCSD(T)": 1.12}, {"member": "Mo(CO)(PF3)", "note": "The singlet of Mo(CO)(PF3) lies too close to its triplet to be sure of its spin.", "ωB97M-V": 1.37, "PBE0-D3(BJ)": 1.51, "r²SCAN-D4": 1.61, "B2GP-PLYP-D3(BJ)": 1.61, "CCSD(T)": 1.7}, {"member": "Mo(CO)2(PF3)", "ωB97M-V": 1.27, "PBE0-D3(BJ)": 1.43, "r²SCAN-D4": 1.5, "B2GP-PLYP-D3(BJ)": 1.48}, {"member": "Mo(CO)3(PF3)", "ωB97M-V": 1.73, "PBE0-D3(BJ)": 1.87, "r²SCAN-D4": 1.99, "B2GP-PLYP-D3(BJ)": 1.89}, {"member": "Mo(CO)4(PF3)", "ωB97M-V": 2.01, "PBE0-D3(BJ)": 2.16, "r²SCAN-D4": 2.27, "B2GP-PLYP-D3(BJ)": 2.16}, {"member": "Mo(CO)5(PF3)", "ωB97M-V": 0.49, "PBE0-D3(BJ)": 0.78, "r²SCAN-D4": 1.01, "B2GP-PLYP-D3(BJ)": 0.6}], "agreement": {"margin": 0.05, "all methods": {"on_each_member's_sign": {"agree": 6, "disagree": 0}, "on_each_pair's_order": {"agree": 14, "disagree": 1}}, "PBE0-D3(BJ) against ωB97M-V": {"on_each_member's_sign": {"agree": 6, "disagree": 0}, "on_each_pair's_order": {"agree": 15, "disagree": 0}, "mean_difference": 0.12, "mean_absolute_difference_as_percent_of_the_mean_size": 13.2, "mean_absolute_difference_in_changes_between_members_as_percent_of_their_mean_size": 23.6}, "r²SCAN-D4 against ωB97M-V": {"on_each_member's_sign": {"agree": 6, "disagree": 0}, "on_each_pair's_order": {"agree": 14, "disagree": 1}, "mean_difference": 0.227, "mean_absolute_difference_as_percent_of_the_mean_size": 21.0, "mean_absolute_difference_in_changes_between_members_as_percent_of_their_mean_size": 35.2}, "B2GP-PLYP-D3(BJ) against ωB97M-V": {"on_each_member's_sign": {"agree": 6, "disagree": 0}, "on_each_pair's_order": {"agree": 15, "disagree": 0}, "mean_difference": 0.123, "mean_absolute_difference_as_percent_of_the_mean_size": 12.7, "mean_absolute_difference_in_changes_between_members_as_percent_of_their_mean_size": 22.0}, "CCSD(T) against ωB97M-V": {"on_each_member's_sign": {"agree": 2, "disagree": 0}, "on_each_pair's_order": {"agree": 1, "disagree": 0}, "mean_difference": 0.215, "mean_absolute_difference_as_percent_of_the_mean_size": 18.0, "mean_absolute_difference_in_changes_between_members_as_percent_of_their_mean_size": 65.7}}}, {"quantity": "the peak of the total cross section for ionisation by electrons, in Å²", "methods_and_checks": ["The binary-encounter-Bethe (BEB) model, on PySCF's Hartree–Fock orbitals with its threshold moved to DFT's ionisation energy, or on G₀W₀'s levels from ωB97X-D3(BJ). Both have core potentials beyond Ne. On 1 measured peak cross section of a transition metal's compound, BEB on Hartree–Fock's levels is off by 0.30 Å² (2.0%), but that is too few to judge."], "members": [{"member": "Mo(PF3)", "note": "The septet of Mo(PF3) lies too close to its quintet to be sure of its spin.", "BEB on Hartree–Fock's levels": 11.2, "BEB on G₀W₀'s levels": 13.9}, {"member": "Mo(CO)(PF3)", "note": "The singlet of Mo(CO)(PF3) lies too close to its triplet to be sure of its spin.", "BEB on Hartree–Fock's levels": 13.7, "BEB on G₀W₀'s levels": 16.4}, {"member": "Mo(CO)2(PF3)", "BEB on Hartree–Fock's levels": 15.9, "BEB on G₀W₀'s levels": 18.7}, {"member": "Mo(CO)3(PF3)", "BEB on Hartree–Fock's levels": 18.1, "BEB on G₀W₀'s levels": 21.2}, {"member": "Mo(CO)4(PF3)", "BEB on Hartree–Fock's levels": 19.9, "BEB on G₀W₀'s levels": 23.7}, {"member": "Mo(CO)5(PF3)", "BEB on Hartree–Fock's levels": 21.9, "BEB on G₀W₀'s levels": 26.3}], "agreement": {"BEB on G₀W₀'s levels against BEB on Hartree–Fock's levels": {"on_each_member's_sign": {"agree": 6, "disagree": 0}, "on_each_pair's_order": {"agree": 15, "disagree": 0}, "mean_difference": 3.25, "mean_absolute_difference_as_percent_of_the_mean_size": 19.4, "mean_absolute_difference_in_changes_between_members_as_percent_of_their_mean_size": 16.3}}}, {"quantity": "the mean static electronic polarisability, in Å³", "methods_and_checks": ["ωB97M-V without its VV10 term, in PySCF, with all electrons in x2c-TZVPPall and diffuse functions. The polarisability is the electronic part alone, from the dipole in small static fields. The check that follows covers only the members that are marked as within it. On 16 measured polarisabilities (of hydrides, halides, three metallocenes and OsO4), ωB97M-V is off by a mean of 0.31 Å³ (3.6%), which passes the limit of 6% that was set beforehand, as do its trends."], "members": [{"member": "Mo(PF3)", "note": "The septet of Mo(PF3) lies too close to its quintet to be sure of its spin.", "ωB97M-V": 13.3}, {"member": "Mo(CO)(PF3)", "note": "The singlet of Mo(CO)(PF3) lies too close to its triplet to be sure of its spin.", "ωB97M-V": 13.4}, {"member": "Mo(CO)2(PF3)", "ωB97M-V": 13.9}, {"member": "Mo(CO)3(PF3)", "ωB97M-V": 17.0}, {"member": "Mo(CO)4(PF3)", "ωB97M-V": 19.8}, {"member": "Mo(CO)5(PF3)", "ωB97M-V": 21.9}]}]}